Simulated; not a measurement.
{"formula": "KZnUTe3", "space_group": "P2_1/m", "property": "Bader charges", "method": {"name": "r²SCAN+rVV10, with Bader's analysis of the density", "program": "our DFT code", "known_error": "In our tests on over 100 crystals, our DFT code's and VASP's mean charges of an element differed by 0.01 e in the median, and by about 0.3 e at most, in perchlorates, where our DFT code's match a calculation with all the electrons."}, "notes": ["Sites are numbered by element in the order of the structure's list, and are given only where an element's atoms differ by 0.05 e or more.", "A Bader charge is not an oxidation state: in a salt it's usually smaller, and in an alloy it also counts how the atoms share the space.", "Our own script averages the atoms' charges, and gives any maximum of the density on a bond between two like atoms of a non-metal or metalloid to those atoms.", "Electrons between the atoms, as in an electride, count as an atom's unless the density has a maximum there.", "The values leave out spin–orbit coupling.", "The remaining notes are on the crystal's structure and ground state.", "A partly filled 5f shell has several states in r²SCAN, and a calculation can end in one that is up to 0.1 eV per atom above the lowest, with another gap and another ranking of the magnetic orders. In our tests, r²SCAN's volumes for metals with moments on uranium ran from 4% too small to 7% too large.", "DFT can miss strong correlation in the 5f bands of uranium, so the real states at the Fermi level may be quite different.", "r²SCAN+rVV10 can give a metal moments that are too large, or that the real one lacks, and can choose the wrong order."], "caution": "The crystal's structure or ground state is in some doubt; see the notes after the results.", "values": {"mean_charges_e": {"K": 0.81, "Zn": 0.54, "U": 1.68, "Te": -1.01}, "charges_of_unlike_sites_e": {"Te1": -1.01, "Te2": -1.19, "Te3": -0.83}, "mean_basin_volumes_Å3": {"K": 22.4, "Zn": 16.2, "U": 24.1, "Te": 46.9}}, "structure": {"cell": {"a": 9.638, "b": 4.414, "c": 10.265, "beta": 106.26}, "sites": [["K", "2e", 0.2042, 0.25, 0.2421], ["Zn", "2e", 0.0839, 0.25, 0.6098], ["U", "2e", 0.6733, 0.25, 0.1424], ["Te", "2e", 0.0944, 0.25, 0.8668], ["Te", "2e", 0.5455, 0.25, 0.8254], ["Te", "2e", 0.7968, 0.25, 0.4715]], "relaxed_in": "r²SCAN+rVV10", "starting_structure": "a calculated one from the Alexandria database"}, "ground_state": {"method": "r²SCAN+rVV10", "program": "our DFT code", "energy_above_hull_meV_per_atom": 49, "magnetic_order": "ferromagnetic", "kind_of_order_is_decided_in_this_method": false}, "notes_on_the_results": {"notes": ["The basins leave out 3% of the cell, where the density is under 0.001 electrons per bohr³.", "The remaining notes are on the crystal's structure and ground state.", "The ground state's moments on uranium are the spins alone, without the orbital moments that spin–orbit coupling brings. The real moments on uranium, and their order, may be quite different, and in many such metals they vanish.", "The magnetic order is undecided, since the lowest states are too close to rank with confidence.", "The ground state's bands, in r²SCAN+rVV10, touch or overlap only slightly, and that functional can close a real gap.", "Spin–orbit coupling takes the ground state's density of states at the Fermi level from 0.03 to 0.06 per eV per atom."]}, "run_times": {"this_property": ["Our DFT code, r²SCAN+rVV10 single point with Bader charges (12 atoms, 240 k-points, spin-polarised): 2.8 min on 16 vCPUs (Intel Xeon)."]}}